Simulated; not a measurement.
{"formula": "ZrPd2In2", "space_group": "Pmmn", "property": "relaxed structure and formation energy", "method": {"name": "r²SCAN", "program": "dft", "known_error": "On alloys and other crystals with few anions or none in our tests, it missed measured formation enthalpies by 0.05 eV per atom and volumes by 1.5% on average. Its competing phases and elements may have used any of our builds. Put on one zero, their energies agreed within 0.13 meV per atom in nine of ten, but about one magnetic run in fifty ended in another state."}, "notes": ["A learned potential took the relaxation's first steps, and DFT finished it. No distortion of lower symmetry was looked for, except any that an order of spins or orbitals brings, so the crystal may be unstable against one.", "The hull is built from a list of measured and predicted phases of these elements, in the same method. Most of those were relaxed by a learned potential and then loosely by DFT, which in a few left the potential's cell as it was.", "In our tests the cohesive energies of 22 transition metals missed by 0.4 eV per atom on average, and a compound carries its elements' errors in proportion.", "The states at the Fermi level are averaged over about 0.1 eV.", "A label such as Pd1 counts that element's sites, in the structure's order.", "The formation energy is relative to ω-Zr (lower in r²SCAN than its usual form), fcc Pd (ferromagnetic in r²SCAN, unlike the real metal; the moments lower that metal by about 10 meV per Pd atom) and tetragonal In.", "Our list of phases has no other structure of this formula, so none was compared."], "structure": {"origin_choice": 2, "cell": {"a": 4.586, "b": 4.597, "c": 9.601}, "sites": [["Zr", "2a", 0.25, 0.25, 0.1746], ["Pd", "2b", 0.25, 0.75, 0.3306], ["Pd", "2b", 0.25, 0.75, 0.9926], ["In", "2a", 0.25, 0.25, 0.5046], ["In", "2a", 0.25, 0.25, 0.8281]], "relaxed_in": "r²SCAN", "before_relaxation": {"source": "a calculated one from the Alexandria database", "space_group": "Pmmn", "origin_choice": 2, "cell": {"a": 4.616, "b": 4.638, "c": 9.686}, "sites": [["Zr", "2a", 0.25, 0.25, 0.1742], ["Pd", "2b", 0.25, 0.75, 0.3301], ["Pd", "2b", 0.25, 0.75, 0.9934], ["In", "2a", 0.25, 0.25, 0.5021], ["In", "2a", 0.25, 0.25, 0.8279]]}}, "values": {"formation_energy_eV_per_atom": -0.616, "energy_above_hull_meV_per_atom": 43, "cohesive_energy_eV_per_atom": 4.35, "band_gap_eV": 0.0, "states_at_fermi_level_per_eV_per_atom": 0.41, "unenhanced_sommerfeld_coefficient_mJ_per_K2_per_mol_of_atoms": 0.96, "density_g_per_cm3": 8.76, "volume_Å3_per_atom": 20.24, "magnetic_order": "none", "dimensions_of_bonding": 3, "is_polar": false, "nearest_neighbours_Å": {"Zr–Pd": 2.74, "Pd–In": 2.75}, "neighbours": {"Zr": "6 Pd (2 at 2.74, 2 at 2.80 and 2 at 2.89 Å) and 6 In (1 at 3.17, 4 at 3.25 and 1 at 3.33 Å)", "Pd1": "2 Zr at 2.74 Å, 6 In (2 at 2.75, 2 at 2.79 and 2 at 2.84 Å) and 1 Pd at 3.25 Å", "Pd2": "4 In (2 at 2.79 and 2 at 2.87 Å), 4 Zr (2 at 2.80 and 2 at 2.89 Å) and 5 Pd at 3.25 Å", "In1": "4 Pd (2 at 2.79 and 2 at 2.84 Å), 5 In (1 at 3.11 and 4 at 3.25 Å) and 1 Zr at 3.17 Å", "In2": "6 Pd (2 at 2.75, 2 at 2.79 and 2 at 2.87 Å), 1 In at 3.11 Å and 5 Zr (4 at 3.25 and 1 at 3.33 Å)"}, "lowest_mixture_of_other_formulas": [{"formula": "ZrPdIn", "space_group": "P-62c", "share_of_atoms": 0.4, "formation_energy_eV_per_atom": -0.683, "structure_is_from": "our own calculations"}, {"formula": "Pd2In3", "space_group": "P-3m1", "share_of_atoms": 0.333, "formation_energy_eV_per_atom": -0.556, "structure_is_from": "the Materials Project"}, {"formula": "Pd2ZrIn", "space_group": "Fm-3m", "share_of_atoms": 0.267, "formation_energy_eV_per_atom": -0.752, "structure_is_from": "the Materials Project"}], "energy_above_that_mixture_meV_per_atom": 43}, "notes_on_the_results": {"notes": ["No lower state came from starting with parallel or opposed spins."]}, "run_times": {"relaxation_and_ground_state": ["The learned potential PET-MAD, first guess at the structure, which DFT may not use (10 atoms): 12 s on 4 vCPUs (AMD EPYC).", "r²SCAN single point, 10 runs (10 atoms): from 11 s (168 k-points, light settings) to 30 s (448 k-points) on 4 vCPUs (AMD EPYC), summing to 3.0 min.", "r²SCAN single point, 4 runs (20 atoms, spin-polarised, light settings): from 18 s (80 k-points) to 28 s (96 k-points) on 16 vCPUs (AMD EPYC), summing to 86 s.", "r²SCAN relaxation, 2 runs (10 atoms): 12 s (180 k-points, 5 steps) and 18 s (448 k-points, 4 steps) on 16 vCPUs (AMD EPYC).", "r²SCAN single point with band energies (10 atoms, 216 k-points, bands at 203 k-points): 14 s on 16 vCPUs (AMD EPYC).", "Together these used 47 vCPU-minutes."]}}